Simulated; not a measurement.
{"formula": "FeRhPtGa", "space_group": "I-4m2", "property": "magnetic ground state among collinear orders", "method": {"name": "r²SCAN", "program": "dft", "known_error": "On metals of V to Ni other than oxides and halides in our tests, it told rightly whether a magnet has a net moment or is an antiferromagnet in 82 of 96, made strong magnets' net moments 14% too large on average, and gave moments to 13 of 22 that have no magnetic order. Its competing phases and elements may have used any of our builds. Put on one zero, their energies agreed within 0.13 meV per atom in nine of ten, but about one magnetic run in fifty ended in another state."}, "notes": ["The moments are spins alone, and a site's is that within a sphere whose radius is about 0.4 of its atom's shortest bond.", "The values with spin–orbit coupling rest on a further run, with no atom moved and the spins started along c. All the others leave it out.", "Moments that are too large can reverse the polarisation's sign, as they do in iron.", "r²SCAN puts the magnetic metals Cr, Fe and Co too low in energy beside many of their compounds, so one that has been made can seem unstable, most of all where that element is among its competing phases.", "In our tests r²SCAN made most magnetic metals' net moments too large, a few by over half. A weak moment can be several times too large, and even a large one may not be real."], "caution": "Some of these results are doubtful; see the notes after them.", "values": {"magnetic_order": "ferromagnetic", "kind_of_order_is_decided_in_this_method": true, "net_moment_μB_per_formula_unit": 4.04, "magnetisation_T": 0.85, "site_moments_μB": {"Fe": 3.37, "Rh": 0.52, "Pt": 0.25}, "spin_polarisation_at_fermi_level_percent": -10, "with_spin_orbit": {"sizes_of_spin_moments_μB": {"Fe": 3.37, "Rh": 0.52, "Pt": 0.26}, "net_spin_moment_μB_per_formula_unit": 4.04}, "without_it_on_the_same_k_points": {"sizes_of_spin_moments_μB": {"Fe": 3.37, "Rh": 0.53, "Pt": 0.26}, "net_spin_moment_μB_per_formula_unit": 4.06}, "list_of_orders_from_another_structure_or_filling": [{"order": "parallel spins", "energy_meV_per_magnetic_atom": 0}, {"order": "spins opposed in 2/3 of the Fe–Fe pairs at 4.28 Å and 1/3 at 6.06 Å", "energy_meV_per_magnetic_atom": 1.3}, {"order": "spins opposed in half of the Fe–Fe pairs at 4.28 Å and all at 6.06 Å", "energy_meV_per_magnetic_atom": 19.8}, {"order": "spins opposed in 2/3 of the Fe–Fe pairs at 4.28 Å and none at 6.06 Å", "energy_meV_per_magnetic_atom": 26}]}, "structure": {"cell": {"a": 3.997, "c": 6.94}, "sites": [["Fe", "2a", 0, 0, 0], ["Rh", "2c", 0, 0.5, 0.25], ["Pt", "2d", 0, 0.5, 0.75], ["Ga", "2b", 0, 0, 0.5]], "relaxed_in": "r²SCAN", "starting_structure": "a calculated one from the Alexandria database"}, "ground_state": {"method": "r²SCAN", "program": "dft", "energy_above_hull_meV_per_atom": 9}, "notes_on_the_results": {"notes": ["By their coarse meshes of k-points, the list's energies can be several meV off.", "The runs in the list of orders had another structure, spin state or filling of the orbitals than the ground state, so their energies don't measure the coupling of its spins.", "The polarisation is averaged over about 0.1 eV, and is negative since it favours the minority spin.", "The crystal's relaxation began in space group F-43m with 4 atoms in the primitive cell, and didn't keep that symmetry.", "This is the lowest state found from six collinear starts. The list's distances and energies, per Fe, are from rougher runs with fewer k-points, on the structure to which parallel spins first relaxed. One opposed order ends in a cell of another shape, which differs from this one by a strain of up to 19%, and lies 252 meV per Fe above this state. That isn't a coupling of the spins. The list leaves out the state without moments, which lies at +2059.", "Parallel spins gain 292 meV per Fe by a distortion that changes the crystal's symmetry, to which an opposed order led."]}}